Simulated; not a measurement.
{"formula": "Ti4NiAu", "space_group": "P4/mmm", "property": "Bader charges", "method": {"name": "r²SCAN, with Bader's analysis of the density", "program": "our DFT code", "known_error": "In our tests on over 100 crystals, our DFT code's and VASP's mean charges of an element differed by 0.01 e in the median, and by about 0.3 e at most, in perchlorates, where our DFT code's match a calculation with all the electrons."}, "notes": ["Sites are numbered by element in the order of the structure's list, and are given only where an element's atoms differ by 0.05 e or more.", "A Bader charge is not an oxidation state: in a salt it's usually smaller, and in an alloy it also counts how the atoms share the space.", "Our own script averages the atoms' charges, and gives any maximum of the density on a bond between two like atoms of a non-metal or metalloid to those atoms.", "Electrons between the atoms, as in an electride, count as an atom's unless the density has a maximum there.", "The values leave out spin–orbit coupling."], "caution": "The crystal's structure or ground state is in some doubt; see the notes after the results.", "values": {"mean_charges_e": {"Ti": 0.69, "Ni": -1.46, "Au": -1.3}, "charges_of_unlike_sites_e": {"Ti1": 0.48, "Ti2": 0.9}, "mean_basin_volumes_Å3": {"Ti": 13.3, "Ni": 18.0, "Au": 23.1}}, "structure": {"cell": {"a": 2.99, "c": 10.559}, "sites": [["Ti", "2g", 0, 0, 0.3187], ["Ti", "2h", 0.5, 0.5, 0.1447], ["Ni", "1a", 0, 0, 0], ["Au", "1d", 0.5, 0.5, 0.5]], "relaxed_in": "r²SCAN", "starting_structure": "a calculated one from the Open Quantum Materials Database"}, "ground_state": {"method": "r²SCAN", "program": "our DFT code", "energy_above_hull_meV_per_atom": 64, "magnetic_order": "antiferromagnetic", "kind_of_order_is_decided_in_this_method": false}, "notes_on_the_results": {"notes": ["The remaining notes are on the crystal's structure and ground state.", "The magnetic order is undecided, since the lowest states are too close to rank with confidence. Only some starts reach its moments, and DFT often gives such a metal moments that the real one lacks, so this one's may not be real."]}, "run_times": {"this_property": ["Our DFT code, r²SCAN single point with Bader charges (12 atoms, 486 k-points, spin-polarised): 26 s on 16 vCPUs (AMD EPYC)."]}}